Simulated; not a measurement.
{"formula": "HfRh4Zn2Ga", "space_group": "P4/mmm", "property": "orbital make-up of the electronic states", "method": {"name": "r²SCAN, with Löwdin's projections of the states", "program": "our DFT code", "known_error": "In our tests on 61 crystals, our DFT code and VASP agreed within 0.05 eV on a centre and 1 point on a share nine times in ten, but another choice of orbitals often changes a share by 10 to 60% of itself, and typically moves a centre by 0.1 eV, or by 0.3 for an early metal's d and 0.7 for a metal's p."}, "notes": ["Our DFT code projects the states on free atoms' orbitals, made orthogonal by Löwdin's method, and our own script averages over energy, so counts and shares are approximate.", "A shell's centre is the mean energy of the middle 80% of its filled states, over all its element's atoms, and its marks are the means around their 10% and 90% points. Its count includes its share of the bonds, so a formally empty shell has one too.", "In our tests against measurement (in arXiv:1505.05245 and arXiv:2007.11150), r²SCAN put the d states of Zn and Cd 1.6 to 3.2 eV too high.", "Energies are from the Fermi level, and states are counted down to −12 eV, or −17 for Hf 5d, Zn 3d, Ga 4s and Ga 4p. A shell may have gaps between its marks, so its centre is a mean and needn't be a level. Weight in a distant band can pull a mark far out, and the centre too.", "Densities of states are of both spins, and are converged to about 5%, except beside narrow peaks and in dips. Those at the Fermi level are averaged over about 0.1 eV, so beside a steep edge they take in its tail.", "The rest of the states lies in shells that aren't named, such as most elements' outer s, or in no orbital, as between the atoms. Most metals' empty p shells aren't projected on, so their neighbours' counts and shares take in part of that weight.", "These states are calculated without spin–orbit coupling, which would split Hf 5d."], "values": {"filled_shells": {"Hf 5d": {"electrons_per_atom": 2.9, "centre_eV": -3.26, "lower_mark_eV": -6.0, "upper_mark_eV": -1.1}, "Rh 4d": {"electrons_per_atom": 8.5, "centre_eV": -2.62, "lower_mark_eV": -4.9, "upper_mark_eV": -1.1}, "Zn 3d": {"electrons_per_atom": 10.0, "centre_eV": -7.16, "lower_mark_eV": -7.3, "upper_mark_eV": -6.4}, "Ga 4s": {"electrons_per_atom": 1.2, "centre_eV": -7.44, "lower_mark_eV": -9.1, "upper_mark_eV": -3.7}, "Ga 4p": {"electrons_per_atom": 2.4, "centre_eV": -3.87, "lower_mark_eV": -6.9, "upper_mark_eV": -1.0}}, "states_at_the_fermi_level_per_eV_per_atom": 0.2, "mean_states_per_eV_per_atom_in_ranges_from_the_fermi_level": {"−1.5 to 0 eV": 0.72, "−0.3 to 0 eV": 0.27, "0 to 0.3 eV": 0.15, "0 to 1.5 eV": 0.33}, "shares_at_the_fermi_level_percent": {"Rh 4d": 63, "Hf 5d": 11, "Ga 4p": 7, "Zn 3d": 1, "the rest": 17}, "states_at_the_fermi_level_per_eV_per_atom_of_its_element": {"Hf 5d": 0.18, "Rh 4d": 0.25, "Zn 3d": 0.006, "Ga 4s": 0.006, "Ga 4p": 0.11}}, "structure": {"cell": {"a": 4.292, "c": 6.166}, "sites": [["Hf", "1a", 0, 0, 0], ["Rh", "4i", 0, 0.5, 0.262], ["Zn", "1b", 0, 0, 0.5], ["Zn", "1c", 0.5, 0.5, 0], ["Ga", "1d", 0.5, 0.5, 0.5]], "relaxed_in": "r²SCAN", "starting_structure": "a calculated one from the Open Quantum Materials Database"}, "ground_state": {"method": "r²SCAN", "program": "our DFT code", "energy_above_hull_meV_per_atom": 0, "magnetic_order": "none"}, "notes_on_the_results": {"notes": ["Within 1.5 eV of the Fermi level the density of states, per eV and atom and averaged over about 0.1 eV, is highest (1.55) at the lower end of that range. Within 1.5 eV of the Fermi level it is lowest (0.15) at +0.15 eV."]}, "run_times": {"this_property": ["Our DFT code, r²SCAN single point with density of states (8 atoms, 384 k-points, 2,475-point k-mesh for the density of states): 47 s on 4 vCPUs (AMD EPYC)."]}}